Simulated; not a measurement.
{"formula": "MgPdGa5", "space_group": "P4/mmm", "property": "Bader charges", "method": {"name": "r²SCAN, with Bader's analysis of the density", "program": "our DFT code", "known_error": "In our tests on over 100 crystals, our DFT code's and VASP's mean charges of an element differed by 0.01 e in the median, and by about 0.3 e at most, in perchlorates, where our DFT code's match a calculation with all the electrons."}, "notes": ["Sites are numbered by element in the order of the structure's list, and are given only where an element's atoms differ by 0.05 e or more.", "A Bader charge is not an oxidation state: in a salt it's usually smaller, and in an alloy it also counts how the atoms share the space.", "Our own script averages the atoms' charges, and gives any maximum of the density on a bond between two like atoms of a non-metal or metalloid to those atoms.", "Electrons between the atoms, as in an electride, count as an atom's unless the density has a maximum there."], "values": {"mean_charges_e": {"Mg": 1.62, "Pd": -0.92, "Ga": -0.14}, "charges_of_unlike_sites_e": {"Ga1": -0.38, "Ga2": -0.08}, "mean_basin_volumes_Å3": {"Mg": 5.9, "Pd": 20.1, "Ga": 19.4}}, "structure": {"cell": {"a": 4.425, "c": 6.274}, "sites": [["Mg", "1a", 0, 0, 0], ["Pd", "1b", 0, 0, 0.5], ["Ga", "1c", 0.5, 0.5, 0], ["Ga", "4i", 0, 0.5, 0.2826]], "relaxed_in": "r²SCAN", "starting_structure": "a calculated one from the Alexandria database"}, "ground_state": {"method": "r²SCAN", "program": "our DFT code", "energy_above_hull_meV_per_atom": 69, "magnetic_order": "none"}, "run_times": {"this_property": ["Our DFT code, r²SCAN single point with Bader charges (7 atoms, 720 k-points): 17 s on 4 vCPUs (AMD EPYC)."]}}